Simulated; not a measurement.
{"formula": "GeSeS", "space_group": "P2_1/c", "property": "point defect", "of": {"defect": "Se on S's site"}, "method": {"name": "r²SCAN+rVV10 supercell at one k-point, searched from several starting structures in PBEsol, corrected for its size, and set against HSE06's band edges", "program": "VASP 6.6.1, with our DFT code for the band edges and the permittivity, and pydefect 0.10.1 for the correction", "known_error": "This sort of defect wasn't checked systematically, but donors' levels deeper than 0.1 eV were 0.4 eV from measured ones on average, and anion vacancies' 0.6 eV, and localised holes were up to 0.8 eV too deep; formation energies were 0.5 eV off for Schottky and Frenkel pairs, nearly all in halides, and a like calculation of neutral oxygen vacancies was 0.8 eV off."}, "notes": ["Charges from +2 to −2 were calculated, in a supercell of 48 atoms whose images lie 11.5 Å apart. There, at one mean-value k-point, away from Γ, VASP relaxed 16 defect structures with PBEsol, and then, with r²SCAN+rVV10, the best at each charge that the defect held. A relaxation stops, often at its first step in the second functional, once it is predicted to gain under 4 meV more in the first or 8 meV in the second, and that gain is counted. One that runs out of steps may have up to 50 meV left. The size correction (after Kumagai and Oba) uses a static permittivity of 5.7 to 8.2 by axis.", "An electron that might trap itself beside it wasn't sought. Only the nearest neighbours are listed, so longer bonds may be left out. HSE06 often makes so wide a gap too narrow, by a few tenths of an eV or, in the widest, by over 2 eV, so levels may lie further from one edge or both than is given, and one just inside the true gap may be missed. The edges' error also passes into the formation energies of charged states, and of those with a shallow or localised carrier.", "The remaining notes are on the crystal's structure and ground state.", "The gap in r²SCAN+rVV10 is typically 20 to 30% too narrow, by our tests."], "values": {"host_band_gap_eV": 2.61, "stable_charges": [1, 0], "transition_levels": [{"charges": "+1/0", "above_valence_band_eV": 0.16, "below_conduction_band_eV": 2.45, "kind": "hole localised at the defect"}], "formation_energy_with_fermi_level_at_valence_band_top_eV": {"+1": -0.14, "0": 0.02}, "formation_energy_with_fermi_level_in_mid_gap_eV": 0.02, "growth_for_these_energies": {"favours_the_defect": "most", "chemical_potentials_from_elements_at_0_K_eV": {"Se": 0.0, "S": -0.15}, "in_equilibrium_with": ["the phases into which the crystal would decompose, in its place", "solid GeS₂ from the Materials Project", "solid GeSe₂ from the Materials Project"]}, "unpaired_electrons": {"+1": 1, "0": 0}, "capture_of_a_carrier": {"charge_before": 1, "captures": "electron", "zero_phonon_line_eV": 2.45, "relaxation_energy_eV": 0.48, "mean_phonon_energy_meV": 24, "huang_rhys_factor": 20.4, "classical_barrier_to_nonradiative_capture_eV": 2.0, "emission_peak_if_radiative_eV": 1.97, "emission_width_at_300_K_eV": 0.38}}, "structure": {"cell": {"a": 6.207, "b": 8.434, "c": 5.989, "beta": 99.86}, "sites": [["Ge", "4e", 0.1269, 0.1388, 0.1275], ["Se", "4e", 0.2529, 0.6076, 0.5073], ["S", "4e", 0.2533, 0.1385, 0.4985]], "relaxed_in": "r²SCAN+rVV10", "starting_structure": "a calculated one, made by putting other elements into a structure from the Materials Project or the Crystallography Open Database and relaxing it with the learned potential PET-OMat"}, "ground_state": {"method": "r²SCAN+rVV10", "program": "our DFT code", "energy_above_hull_meV_per_atom": 7, "magnetic_order": "none"}, "notes_on_the_results": {"notes": ["Aligned by the mean electrostatic potential, HSE06's valence-band top lies 0.32 eV below r²SCAN+rVV10's, and its conduction-band bottom 0.32 eV above r²SCAN+rVV10's, whose gap is 1.97 eV with the supercell's settings. Unless it is said below, a deep level stays put while those edges move, so its depth changes by that edge's shift.", "At the level (+1/0) the hole is localised on a pair of Se that were 3.59 Å apart. Its energy is taken from the orbital that it empties, in the distorted cell with that orbital filled, since r²SCAN would spread it out, and moves with the valence-band top from r²SCAN to HSE06.", "At a charge of 0, it has 2 Ge at 2.35 Å, where S had 2 Ge at 2.23 Å. At a charge of +1 the defect has the localised hole. It is shared by two Se, which close from 3.59 to 3.16 Å and hold 37% of its orbital each.", "These energies put the crystal 7 meV per atom above its competing phases of other formulas, which is within the functional's error, so it is taken as level with them, which narrows the chemical potentials' range or fixes them.", "At a charge of +1 the defect can capture an electron from the conduction-band bottom, which frees 2.45 eV. The atoms then move, by 5.5 amu^½ Å in mass-weighted distance, and give 0.48 eV to phonons, so the emission peaks at 1.97 eV. Of that relaxation, 0.06 eV is the correction for the cell's size, mostly for the ions' polarisation beyond it. The motion and its forces are only those within the cell. By the forces that set off that motion, the phonons' mean energy is 24 meV, and so the Huang–Rhys factor is 20. That makes the band 0.25 eV wide at half its height in the cold, and 0.38 eV at 300 K. The two states' parabolas cross 2.0 eV up, which is the classical barrier to capture without light. Any error in HSE06's gap passes into these energies. Stiff modes rule the phonons' mean energy, so the Huang–Rhys factor is a lower bound. In our tests in GaN, this method's emission peaks were 0.15 to 0.9 eV too low.", "With the Fermi level less than 0.14 eV above the valence-band top its energy is below zero, so it would form until it had pushed the Fermi level back."]}, "run_times": {"this_property": ["Our DFT code, r²SCAN single point, 2 runs (12 atoms): 9 s (36 k-points) and 17 s (126 k-points) on 4 vCPUs (AMD EPYC).", "Our DFT code, r²SCAN single point with band energies, 2 runs (12 atoms, 36 k-points): 8 s (bands at 56 k-points) and 12 s (bands at 95 k-points) on 16 vCPUs (AMD EPYC).", "Our DFT code, r²SCAN single point with band energies, 3 runs (12 atoms): from 13 s (36 k-points, bands at 30 k-points) to 17 s (60 k-points, bands at 4 k-points) on 4 vCPUs (AMD EPYC), summing to 46 s.", "Our DFT code, HSE06 single point with band energies (12 atoms, 45 k-points, bands at 6 k-points): 2.6 min on 16 vCPUs (AMD EPYC).", "Our DFT code, r²SCAN DFPT Γ-point phonons, permittivity and Born charges with their ground state (12 atoms, 60 k-points, further k-points of its own for the field's response): 53 s on 16 vCPUs (AMD EPYC).", "pydefect, finite-size charge corrections, 20 runs: 2 to 5 s each on 4 vCPUs (AMD EPYC), summing to 55 s.", "Its runs, timed or not, include those on the perfect crystal, and any on an element, but not those behind its hull of competing phases."]}}